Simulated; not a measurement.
{"formula": "SrC2O2N2", "space_group": "R3c", "property": "point defect", "of": {"defect": "Ce on Sr's site"}, "method": {"name": "r²SCAN supercell at one k-point, searched from several starting structures in PBEsol, corrected for its size, and set against HSE06's band edges", "program": "VASP 6.6.1, with our DFT code for the band edges and the permittivity, and pydefect 0.10.1 for the correction", "known_error": "Levels of a 4f shell weren't checked against measurement, but in r²SCAN Eu's lay 1.1 and 2.9 eV nearer the valence band, in two crystals, than an empirical model of spectra puts them; formation energies were 0.5 eV off for Schottky and Frenkel pairs, nearly all in halides, and a like calculation of neutral oxygen vacancies was 0.8 eV off."}, "notes": ["Charges from +2 to −4 were calculated, in a supercell of 84 atoms whose images lie 10.8 Å apart. There, at one mean-value k-point, away from Γ, VASP relaxed 30 defect structures with PBEsol, and then, with r²SCAN, the best at each charge that the defect held. A relaxation stops, often at its first step in the second functional, once it is predicted to gain under 4 meV more in the first or 8 meV in the second, and that gain is counted. One that runs out of steps may have up to 50 meV left. The size correction (after Kumagai and Oba) uses a static permittivity of 8.8 to 8.9 by axis.", "Only the nearest neighbours are listed, so longer bonds may be left out.", "The remaining notes are on the crystal's structure and ground state.", "The gap in r²SCAN is typically 20 to 30% too narrow, by our tests."], "caution": "Some of these results are doubtful; see the notes after them.", "values": {"stable_charges": null, "transition_levels": null, "formation_energy_with_fermi_level_at_valence_band_top_eV": null, "formation_energy_with_fermi_level_in_mid_gap_eV": null}, "structure": {"cell": {"a": 11.914, "c": 12.56}, "sites": [["Sr", "18b", 0.0049, 0.3573, 0], ["C", "18b", 0.1204, 0.022, 0.1416], ["C", "18b", 0.1263, 0.0423, 0.8811], ["O", "18b", 0.141, 0.4278, 0.8132], ["O", "18b", 0.1704, 0.4175, 0.5421], ["N", "18b", 0.023, 0.1247, 0.6405], ["N", "18b", 0.0442, 0.1306, 0.3827]], "relaxed_in": "r²SCAN", "starting_structure": "a measured one from the Crystallography Open Database"}, "ground_state": {"method": "r²SCAN", "program": "our DFT code", "energy_above_hull_meV_per_atom": 0, "magnetic_order": "none"}, "notes_on_the_results": {"notes": ["The band edges are HSE06's, by our DFT code, 5.4 eV apart. Aligned by the mean electrostatic potential, HSE06's valence-band top lies 0.54 eV below r²SCAN's, and its conduction-band bottom 0.39 eV above r²SCAN's, whose gap is 4.45 eV with the supercell's settings. Unless it is said below, a deep level stays put while those edges move, so its depth changes by that edge's shift.", "The defect's levels aren't settled, since at a charge of +2, 0, −2 and −4 a run didn't finish or didn't settle.", "The study goes on without counting those runs of the defect, so none of the numbers below is settled. That leaves no calculated state at a charge of +2, though one there may be stable. It may lie far lower, so any formation energy below may be far too high, and any charge beyond those that were calculated is a guess. As the Fermi level rises through the gap, the defect's charge goes from +1 to −1. (+1/−1) lies 4.24 eV above the valence-band top and 1.14 eV below the conduction-band bottom. It takes more than one electron at once (negative U), and there the charge 0 lies 0.59 eV higher.", "At a charge of +1, with one unpaired electron and 98% of the atoms' spin on one Ce, it has 6 O at 2.40 to 2.75 Å, 2 N at 2.55 Å and 1 C at 3.01 Å, where Sr had 6 O at 2.53 to 3.06 Å, 2 N at 2.60 Å and 1 C at 3.05 Å. At a charge of −1, with one unpaired electron and 96% of the atoms' spin on one Ce, it has 6 O at 2.26 to 2.84 Å, 2 N at 2.60 to 2.63 Å and 1 C at 3.09 Å, where Sr had 6 O at 2.53 to 3.06 Å, 2 N at 2.60 Å and 1 C at 3.05 Å, and 2 C atoms have moved 0.7 to 0.8 Å off their sites.", "Formation energy, not settled: 0.87 eV with the Fermi level in mid-gap (−1.82 eV at the valence-band top and 1.28 eV at the conduction-band bottom), with chemical potentials, counted from the elements at 0 K, of −5.51 eV for Ce and −3.86 eV for Sr, in equilibrium with elemental C, solid SrCN₂ from the Materials Project, solid SrCO₃ from the Materials Project and solid CeO₂ from the Materials Project. By these energies the crystal can't form from N₂ and O₂ at 1000 K and 1 bar (−1.03 eV for N and −1.10 eV for O), so the growth that needs the least of those gases is taken, whether or not it is the best. Where the energy is below zero, the defect would form until it had moved the Fermi level.", "At a charge of +2, 0, −2 and −4 at least one starting structure didn't settle, or rearranged the whole cell, and is left out. Where Ce has a partly filled d or f shell, its levels are less sure, since r²SCAN misplaces such a shell. Spin–orbit coupling is left out, though it is strong in the f shell of Ce."]}, "run_times": {"this_property": ["Our DFT code, r²SCAN single point (42 atoms, 3×3×3 k-mesh): 23 s on 4 vCPUs (Intel Xeon 6975P-C).", "Our DFT code, HSE06 single point with band energies (42 atoms, 3×3×3 k-mesh, bands at 1 k-point): 2.4 min on 16 vCPUs (AMD EPYC).", "Our DFT code, r²SCAN single point with band energies (42 atoms, 54 k-points, bands at 4 k-points): 15 s on 16 vCPUs (AMD EPYC).", "Our DFT code, r²SCAN DFPT Γ-point phonons, permittivity and Born charges with their ground state (42 atoms, 3×3×3 k-mesh, further k-points of its own for the field's response): 3.0 min on 16 vCPUs (AMD EPYC).", "pydefect, finite-size charge corrections, 20 runs: 2 to 3 s each on 4 vCPUs, summing to 42 s.", "Its runs, timed or not, include those on the perfect crystal, and any on an element, but not those behind its hull of competing phases."]}}